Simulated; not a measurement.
{"formula": "Ag2CdSiSe3S", "space_group": "Cm", "property": "relaxed structure and formation energy", "method": {"name": "r²SCAN+rVV10", "program": "dft", "known_error": "On compounds with a large volume per atom in our tests, it missed measured formation enthalpies by 0.06 eV per atom and volumes by 1.7% on average. Its competing phases and elements may have used any of our builds. Put on one zero, their energies agreed within 0.13 meV per atom in nine of ten, but about one magnetic run in fifty ended in another state."}, "notes": ["A learned potential took the relaxation's first steps, and DFT finished it. No distortion of lower symmetry was looked for, except any that an order of spins or orbitals brings, so the crystal may be unstable against one.", "The hull is built from a list of measured and predicted phases of these elements, in the same method. Most of those were relaxed by a learned potential and then loosely by DFT, which in a few left the potential's cell as it was.", "In our tests the cohesive energies of 22 transition metals missed by 0.4 eV per atom on average, and a compound carries its elements' errors in proportion.", "A label such as Se1 counts that element's sites, in the structure's order.", "The formation energy is relative to fcc Ag, hcp Cd, diamond Si, trigonal Se and orthorhombic S₈.", "Our list of phases has no other structure of this formula, so none was compared.", "r²SCAN+rVV10 puts Cu's and Ag's filled d levels too high, so such a compound's gap is typically 0.6 to 1.1 eV too narrow, and can close."], "values": {"formation_energy_eV_per_atom": -0.441, "energy_above_hull_meV_per_atom": 43, "cohesive_energy_eV_per_atom": 3.4, "band_gap_eV": 0.89, "gap_is_direct": false, "least_direct_gap_eV": 1.03, "density_g_per_cm3": 5.33, "volume_Å3_per_atom": 24.34, "magnetic_order": "none", "dimensions_of_bonding": 3, "is_polar": true, "nearest_neighbours_Å": {"Si–S": 2.14, "Si–Se": 2.28, "Ag–S": 2.49, "Cd–S": 2.6}, "neighbours": {"Ag": "1 S at 2.49 Å and 3 Se (1 at 2.62 and 2 at 2.65 Å) [AgSSe₃ tetrahedron, angles 101 to 120°]", "Cd": "1 S at 2.60 Å and 3 Se at 2.66 Å [CdSSe₃ tetrahedron, angles 103 to 119°]", "Si": "1 S at 2.14 Å and 3 Se (2 at 2.28 and 1 at 2.29 Å) [SiSSe₃ tetrahedron, angles 105 to 113°]", "Se1": "1 Si at 2.29 Å, 2 Ag at 2.65 Å and 1 Cd at 2.66 Å", "Se2": "1 Si at 2.28 Å, 2 Ag at 2.62 and 2.65 Å and 1 Cd at 2.66 Å", "S": "1 Si at 2.14 Å, 2 Ag at 2.49 Å and 1 Cd at 2.60 Å"}, "shortest_distances_of_other_pairs_Å": {"Ag–Ag": 3.75, "Ag–Si": 3.88}, "lowest_mixture_of_other_formulas": [{"formula": "Ag8SiSe6", "space_group": "Pmn2_1", "share_of_atoms": 0.469, "formation_energy_eV_per_atom": -0.23, "structure_is_from": "Alexandria"}, {"formula": "Cd4SiSe6", "space_group": "Cc", "share_of_atoms": 0.344, "formation_energy_eV_per_atom": -0.682, "structure_is_from": "the Materials Project"}, {"formula": "SiS2", "space_group": "P2_1/c", "share_of_atoms": 0.188, "formation_energy_eV_per_atom": -0.753, "structure_is_from": "the Materials Project"}], "energy_above_that_mixture_meV_per_atom": 43}, "structure": {"cell": {"a": 8.05, "b": 8.149, "c": 7.134, "beta": 123.69}, "sites": [["Ag", "4b", 0, 0.2303, 0], ["Cd", "2a", 0.5122, 0, 0.4839], ["Si", "2a", 1.0114, 0, 0.4836], ["Se", "2a", 0.6703, 0, 0.2408], ["Se", "4b", 0.1157, 0.2221, 0.7178], ["S", "2a", 0.1257, 0, 0.2758]], "relaxed_in": "r²SCAN+rVV10", "before_relaxation": {"source": "a calculated one from the Open Quantum Materials Database", "space_group": "Cm", "cell": {"a": 8.213, "b": 8.299, "c": 7.221, "beta": 124.23}, "sites": [["Ag", "4b", 0, 0.2378, 0], ["Cd", "2a", 0.4895, 0, 0.486], ["Si", "2a", 0.9989, 0, 0.4835], ["Se", "2a", 0.6581, 0, 0.2506], ["Se", "4b", 0.1119, 0.2209, 0.7193], ["S", "2a", 0.1027, 0, 0.2671]]}}, "notes_on_the_results": {"notes": ["Through its 3 Se and 1 S, Ag shares corners with 4 Ag (Ag–S/Se–Ag 98 to 112°), 4 Cd and 4 Si. Through its 3 Se and 1 S, Cd shares corners with 8 Ag and 4 Si. Through its 3 Se and 1 S, Si shares corners with 8 Ag and 4 Cd.", "The SiS₂ in the mixture lies 7 meV per atom below a measured form, which is in space group Ibam (COD 1010272).", "No moments survive from a start with parallel spins.", "The band gap is indirect, from the zone-boundary point k = (1, 0, −0.5) to Γ. The least direct gap lies at Γ. Here k is in the reciprocal axes of the conventional cell."]}, "run_times": {"relaxation_and_ground_state": ["The learned potential PET-MAD, first guess at the structure, which DFT may not use (8 atoms): 13 s on 4 vCPUs (Intel Xeon).", "r²SCAN+rVV10 single point, 2 runs (8 atoms): 17 s (60 k-points, spin-polarised) and 22 s (200 k-points) on 4 vCPUs (AMD EPYC).", "r²SCAN+rVV10 single point (8 atoms, 256 k-points): 12 s on 16 vCPUs (AMD EPYC).", "r²SCAN+rVV10 relaxation (8 atoms, 100 k-points, 6 steps): 13 s on 16 vCPUs (AMD EPYC).", "r²SCAN+rVV10 single point with band energies (8 atoms, 128 k-points, bands at 173 k-points): 18 s on 16 vCPUs (AMD EPYC).", "r²SCAN+rVV10 single point with band energies (8 atoms, 128 k-points, bands at 10 k-points): 18 s on 4 vCPUs (AMD EPYC).", "Together these used 16 vCPU-minutes."]}}